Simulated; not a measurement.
{"formula": "RbLi2F3", "space_group": "I4/mmm", "property": "orbital make-up of the electronic states", "method": {"name": "r²SCAN, with Löwdin's projections of the states", "program": "our DFT code", "known_error": "In our tests on 61 crystals, our DFT code and VASP agreed within 0.05 eV on a centre and 1 point on a share nine times in ten, but another choice of orbitals often changes a share by 10 to 60% of itself, and typically moves a centre by 0.1 eV, or by 0.3 for an early metal's d and 0.7 for a metal's p."}, "notes": ["Our DFT code projects the states on free atoms' orbitals, made orthogonal by Löwdin's method, and our own script averages over energy, so counts and shares are approximate.", "A shell's centre is the mean energy of the middle 80% of its filled states, over all its element's atoms, and its marks are the means around their 10% and 90% points. Its count includes its share of the bonds, so a formally empty shell has one too.", "What a shell has below the lowest energy that is counted, as in the 2s bands of N, O and F, is left out, so its count can be short.", "Energies are from the valence-band top, and states are counted down to −12 eV, or −17 for Rb 4p. A shell may have gaps between its marks, so its centre is a mean and needn't be a level. Weight in a distant band can pull a mark far out, and the centre too.", "The shares of the highest filled and the lowest empty state are means over any states that are degenerate with them. Those within 0.3 eV can differ, since a flatter band nearby can outweigh that state.", "These states are calculated without spin–orbit coupling, which would split Rb 4p.", "The remaining notes are on the crystal's structure and ground state.", "The gap of a halide in r²SCAN is typically 25 to 35% too narrow, by our tests."], "caution": "Some of these results are doubtful; see the notes after them.", "structure": {"cell": {"a": 3.858, "c": 9.776}, "sites": [["Rb", "2a", 0, 0, 0], ["Li", "4e", 0, 0, 0.3077], ["F", "2b", 0, 0, 0.5], ["F", "4d", 0, 0.5, 0.25]], "relaxed_in": "r²SCAN", "starting_structure": "a calculated one from the Alexandria database"}, "values": {"filled_shells": {"Rb 4p": {"electrons_per_atom": 5.9, "centre_eV": -7.11, "lower_mark_eV": -7.3, "upper_mark_eV": -6.6}, "F 2p": {"electrons_per_atom": 5.8, "centre_eV": -1.01, "lower_mark_eV": -2.0, "upper_mark_eV": -0.3}}, "shares_within_0.3_eV_of_the_valence_band_top_percent": {"F 2p": 99, "the rest": 1}, "shares_within_0.3_eV_of_the_conduction_band_bottom_percent": {"F 2p": 1, "the rest": 99}, "shares_of_the_highest_filled_state_percent": {"F 2p": 100}, "shares_of_the_lowest_empty_state_percent": {"the rest": 100}}, "ground_state": {"method": "r²SCAN", "program": "our DFT code", "energy_above_hull_meV_per_atom": 17, "magnetic_order": "none"}, "notes_on_the_results": {"notes": ["The highest energy at which Rb 4p holds most of the states is −6.71 eV, and the next band begins 4.40 eV above that.", "The rest of the states lies in shells that aren't named, such as most elements' outer s, or in no orbital, as between the atoms. At the conduction-band bottom it is so large that the named shells are a poor description. Most metals' empty p shells aren't projected on, so their neighbours' counts and shares take in part of that weight."]}, "run_times": {"this_property": ["Our DFT code, r²SCAN single point with density of states (6 atoms, 7×7×7 k-mesh, 16×16×16 k-mesh for the density of states): 27 s on 4 vCPUs (Intel Xeon)."]}}